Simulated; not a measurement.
{"formula": "ScPd3", "space_group": "Pm-3m", "property": "surface energy and work function", "of": {"face": "(1 1 0)", "terminations": ["2 Pd, with ScPd at 1.41 Å beneath it as cut", "ScPd, with 2 Pd at 1.41 Å beneath it as cut"]}, "method": {"name": "r²SCAN on a slab", "program": "dft", "known_error": "In our r²SCAN tests, work functions were 0.2 eV too low on average and up to 0.7 (37 faces of 16 crystals), and five elements' mean surface energies within 21% of measurement; compounds' are untested."}, "notes": ["The surface stress is rough: in our test on one face of a metal, it went from 0.8 to 1.9 N/m with the mesh and the thickness.", "The cut breaks 26.9 Pd–Pd (2.81 Å) and 26.9 Sc–Pd (2.81 Å) bonds per nm², for the two new faces together.", "The slab's two sides differ, so its energy and stress are their means, and any pair of numbers is in the order of the terminations.", "The slab is bare and stoichiometric. A learned potential (PET-OMat) chose its cut and starting positions, from which r²SCAN relaxed it, with its middle held. A reconstruction may have been missed, and no other thickness was tried."], "structure": {"cell": {"a": 3.974}, "sites": [["Sc", "1a", 0, 0, 0], ["Pd", "3c", 0, 0.5, 0.5]], "relaxed_in": "r²SCAN", "starting_structure": "a measured one from the Crystallography Open Database", "slab": {"atoms": 24, "thickness_A": 16.9, "surface_cell": {"a": 3.97, "b": 5.62, "gamma": 90.0}}}, "values": {"mean_surface_energy_J_per_m2": 1.81, "work_function_eV": [4.44, 3.66], "mean_tensile_surface_stress_averaged_over_directions_N_per_m": 0.9, "outer_atoms_move_out_from_slab_middle_A": [{"Pd": -0.11}, {"Sc": -0.2, "Pd": -0.11}]}, "ground_state": {"method": "r²SCAN", "program": "dft", "energy_above_hull_meV_per_atom": 0, "magnetic_order": "none"}, "notes_on_the_results": {"notes": ["Another cut of this face gives 1.79 J/m²."]}, "run_times": {"this_property": ["The learned potential PET-OMat, first guess at the structure, which DFT may not use (4 atoms): 11 s on 4 vCPUs (AMD EPYC).", "The learned potential PET-OMat, screening and relaxations of candidate slabs, 3 runs (at most 112 atoms): from 18 s (1 face) to 47 s (8 faces) on 16 vCPUs (Intel Xeon), summing to 88 s.", "r²SCAN relaxation in a fixed cell, 4 runs (cell with vacuum): from 15 s (16 atoms, 100 k-points, 4 steps) to 58 s (48 atoms, 35 k-points, 4 steps) on 16 vCPUs (AMD EPYC), summing to 2.1 min.", "r²SCAN single point, 3 runs (cell with vacuum): from 16 s (28 atoms, 100 k-points) to 67 s (48 atoms, 70 k-points) on 16 vCPUs (AMD EPYC), summing to 2.3 min.", "r²SCAN single point, 5 runs: from 21 s (4 atoms, 3,332 k-points) to 67 s (8 atoms, 1,680 k-points) on 4 vCPUs (AMD EPYC), summing to 3.7 min.", "Together these used 1.8 vCPU-hours.", "These runs were for 4 cuts of its faces together."]}}